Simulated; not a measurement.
{"formula": "Fe6Ni5Ir", "space_group": "Cmmm", "property": "orbital make-up of the electronic states", "method": {"name": "r²SCAN, with Löwdin's projections of the states", "program": "our DFT code", "known_error": "In our tests on 61 crystals, our DFT code and VASP agreed within 0.05 eV on a centre and 1 point on a share nine times in ten, but another choice of orbitals often changes a share by 10 to 60% of itself, and typically moves a centre by 0.1 eV, or by 0.3 for an early metal's d and 0.7 for a metal's p."}, "notes": ["Our DFT code projects the states on free atoms' orbitals, made orthogonal by Löwdin's method, and our own script averages over energy, so counts and shares are approximate.", "A shell's centre is the mean energy of the middle 80% of its filled states, over all its element's atoms, and its marks are the means around their 10% and 90% points. Its count includes its share of the bonds, so a formally empty shell has one too.", "Energies are from the Fermi level, and states are counted down to −12 eV. A shell may have gaps between its marks, so its centre is a mean and needn't be a level. Weight in a distant band can pull a mark far out, and the centre too.", "Densities of states are of both spins, and are converged to about 5%, except beside narrow peaks and in dips. Those at the Fermi level are averaged over about 0.1 eV, so beside a steep edge they take in its tail.", "The rest of the states lies in shells that aren't named, such as most elements' outer s, or in no orbital, as between the atoms. Most metals' empty p shells aren't projected on, so their neighbours' counts and shares take in part of that weight.", "These states are calculated without spin–orbit coupling, which would split Ir 5d.", "The remaining notes are on the crystal's structure and ground state.", "r²SCAN puts the magnetic metals Cr, Fe and Co too low in energy beside many of their compounds, so one that has been made can seem unstable, most of all where that element is among its competing phases.", "r²SCAN can give a metal moments that are too large, or that the real one lacks, and can choose the wrong order."], "values": {"filled_shells": {"Fe 3d": {"electrons_per_atom": 6.7, "centre_eV": -3.04, "lower_mark_eV": -5.1, "upper_mark_eV": -0.8}, "Ni 3d": {"electrons_per_atom": 8.8, "centre_eV": -2.29, "lower_mark_eV": -4.2, "upper_mark_eV": -0.9}, "Ir 5d": {"electrons_per_atom": 8.2, "centre_eV": -3.2, "lower_mark_eV": -5.5, "upper_mark_eV": -0.7}}, "states_at_the_fermi_level_per_eV_per_atom": 0.71, "mean_states_per_eV_per_atom_in_ranges_from_the_fermi_level": {"−1.5 to 0 eV": 1.32, "−0.3 to 0 eV": 0.83, "0 to 0.3 eV": 0.59, "0 to 1.5 eV": 0.7}, "shares_at_the_fermi_level_percent": {"Fe 3d": 53, "Ni 3d": 27, "Ir 5d": 6, "the rest": 15}, "states_at_the_fermi_level_per_eV_per_atom_of_its_element": {"Fe 3d": 0.75, "Ni 3d": 0.45, "Ir 5d": 0.52}}, "structure": {"cell": {"a": 3.631, "b": 10.815, "c": 7.08}, "sites": [["Fe", "4k", 0, 0, 0.242], ["Fe", "8n", 0, 0.3307, 0.2461], ["Ni", "2b", 0.5, 0, 0], ["Ni", "4i", 0, 0.1669, 0], ["Ni", "4j", 0, 0.1707, 0.5], ["Ir", "2c", 0.5, 0, 0.5]], "relaxed_in": "r²SCAN", "starting_structure": "a calculated one from the Alexandria database"}, "ground_state": {"method": "r²SCAN", "program": "our DFT code", "energy_above_hull_meV_per_atom": 38, "magnetic_order": "ferromagnetic"}, "notes_on_the_results": {"notes": ["Within 1.5 eV of the Fermi level the density of states, per eV and atom and averaged over about 0.1 eV, is highest (2.59) at the lower end of that range. Within 1.5 eV of the Fermi level it is lowest (0.45) at +0.55 eV."]}, "run_times": {"this_property": ["Our DFT code, r²SCAN single point with density of states (12 atoms, 500 k-points, 3,610-point k-mesh for the density of states, spin-polarised): 2.3 min on 16 vCPUs (AMD EPYC)."]}}